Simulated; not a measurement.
{"formula": "TaNb5W2", "space_group": "I4/mmm", "property": "relaxed structure and formation energy", "method": {"name": "r²SCAN", "program": "dft", "known_error": "On alloys and other crystals with few anions or none in our tests, it missed measured formation enthalpies by 0.05 eV per atom and volumes by 1.5% on average. Its competing phases and elements may have used any of our builds. Put on one zero, their energies agreed within 0.13 meV per atom in nine of ten, but about one magnetic run in fifty ended in another state."}, "notes": ["A learned potential took the relaxation's first steps, and DFT finished it. No distortion of lower symmetry was looked for, except any that an order of spins or orbitals brings, so the crystal may be unstable against one.", "The values with spin–orbit coupling rest on a further run, with no atom moved. All the others leave it out.", "The hull is built from a list of measured and predicted phases of these elements, in the same method. Most of those were relaxed by a learned potential and then loosely by DFT, which in a few left the potential's cell as it was.", "In our tests the cohesive energies of 22 transition metals missed by 0.4 eV per atom on average, and a compound carries its elements' errors in proportion.", "The states at the Fermi level are averaged over about 0.1 eV.", "A label such as Nb1 counts that element's sites, in the structure's order.", "The formation energy is relative to bcc Ta, bcc Nb and bcc W.", "Our list of phases has no other structure of this formula, so none was compared."], "values": {"formation_energy_eV_per_atom": -0.014, "energy_above_hull_meV_per_atom": 31, "cohesive_energy_eV_per_atom": 7.02, "band_gap_eV": 0.0, "states_at_fermi_level_per_eV_per_atom": 1.07, "unenhanced_sommerfeld_coefficient_mJ_per_K2_per_mol_of_atoms": 2.53, "density_g_per_cm3": 12.08, "volume_Å3_per_atom": 17.41, "magnetic_order": "none", "formation_energy_with_spin_orbit_eV_per_atom": -0.008, "band_gap_with_spin_orbit_eV": 0.0, "states_at_fermi_level_with_spin_orbit_per_eV_per_atom": 1.06, "dimensions_of_bonding": 3, "is_polar": false, "nearest_neighbours_Å": {"Nb–W": 2.79, "Nb–Nb": 2.86, "Ta–Nb": 2.86}, "neighbours": {"Ta": "12 Nb (8 at 2.86 and 4 at 3.26 Å) and 2 W at 3.27 Å", "Nb1": "8 Nb at 2.86 Å, 4 Ta at 3.26 Å and 2 W at 3.30 Å", "Nb2": "4 W (2 at 2.79 and 2 at 2.81 Å), 2 Ta at 2.86 Å and 8 Nb at 2.86 to 3.39 Å", "W": "9 Nb (4 at 2.79, 4 at 2.81 and 1 at 3.30 Å), 4 W at 3.26 Å and 1 Ta at 3.27 Å"}, "lowest_mixture_of_other_formulas": [{"formula": "Nb", "share_of_atoms": 0.625}, {"formula": "TaW2", "space_group": "I4/mmm", "share_of_atoms": 0.375, "formation_energy_eV_per_atom": -0.119, "structure_is_from": "OQMD"}], "energy_above_that_mixture_meV_per_atom": 31}, "structure": {"cell": {"a": 4.604, "c": 13.138}, "sites": [["Ta", "2a", 0, 0, 0], ["Nb", "2b", 0, 0, 0.5], ["Nb", "8g", 0, 0.5, 0.129], ["W", "4e", 0, 0, 0.2488]], "relaxed_in": "r²SCAN", "before_relaxation": {"source": "a calculated one from the Alexandria database", "space_group": "I4/mmm", "cell": {"a": 4.617, "c": 13.223}, "sites": [["Ta", "2a", 0, 0, 0], ["Nb", "2b", 0, 0, 0.5], ["Nb", "8g", 0, 0.5, 0.1287], ["W", "4e", 0, 0, 0.249]]}}, "notes_on_the_results": {"notes": ["The relaxed crystal is itself among the listed phases, one from Alexandria.", "No lower state came from starting with parallel or opposed spins."]}, "run_times": {"relaxation_and_ground_state": ["The learned potential PET-MAD, first guess at the structure, which DFT may not use (8 atoms): 15 s on 4 vCPUs (AMD EPYC).", "r²SCAN single point, 20 runs: from 8 s (8 atoms, 243 k-points, light settings) to 31 s (16 atoms, 128 k-points, spin-polarised, light settings) on 4 vCPUs (AMD EPYC), summing to 4.6 min.", "r²SCAN relaxation (8 atoms, 256 k-points, 5 steps): 13 s on 4 vCPUs (AMD EPYC).", "r²SCAN single point with band energies (8 atoms, 288 k-points, bands at 153 k-points): 13 s on 4 vCPUs (AMD EPYC).", "r²SCAN single point with density of states (8 atoms, 147 k-points, 1,176-point k-mesh for the density of states): 14 s on 4 vCPUs (AMD EPYC).", "r²SCAN+SOC single point with density of states (8 atoms, 147 k-points, 1,176-point k-mesh for the density of states): 17 s on 16 vCPUs (AMD EPYC).", "Together these used 27 vCPU-minutes."]}}